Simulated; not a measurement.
{"formula": "Co2AuGe4", "space_group": "R-3m", "property": "orbital make-up of the electronic states", "method": {"name": "r²SCAN, with Löwdin's projections of the states", "program": "our DFT code", "known_error": "In our tests on 61 crystals, our DFT code and VASP agreed within 0.05 eV on a centre and 1 point on a share nine times in ten, but another choice of orbitals often changes a share by 10 to 60% of itself, and typically moves a centre by 0.1 eV, or by 0.3 for an early metal's d and 0.7 for a metal's p."}, "notes": ["Our DFT code projects the states on free atoms' orbitals, made orthogonal by Löwdin's method, and our own script averages over energy, so counts and shares are approximate.", "A shell's centre is the mean energy of the middle 80% of its filled states, over all its element's atoms, and its marks are the means around their 10% and 90% points. Its count includes its share of the bonds, so a formally empty shell has one too.", "Energies are from the Fermi level, and states are counted down to −12 eV, or −17 for Ge 4s and Ge 4p. A shell may have gaps between its marks, so its centre is a mean and needn't be a level. Weight in a distant band can pull a mark far out, and the centre too.", "Densities of states are of both spins, and are converged to about 5%, except beside narrow peaks and in dips. Those at the Fermi level are averaged over about 0.1 eV, so beside a steep edge they take in its tail.", "The rest of the states lies in shells that aren't named, such as most elements' outer s, or in no orbital, as between the atoms. Most metals' empty p shells aren't projected on, so their neighbours' counts and shares take in part of that weight.", "These states are calculated without spin–orbit coupling, which would split Au 5d.", "The remaining notes are on the crystal's structure and ground state.", "r²SCAN puts the magnetic metals Cr, Fe and Co too low in energy beside many of their compounds, so one that has been made can seem unstable, most of all where that element is among its competing phases."], "values": {"filled_shells": {"Co 3d": {"electrons_per_atom": 8.0, "centre_eV": -1.76, "lower_mark_eV": -4.0, "upper_mark_eV": -0.7}, "Au 5d": {"electrons_per_atom": 9.5, "centre_eV": -5.06, "lower_mark_eV": -6.3, "upper_mark_eV": -3.2}, "Ge 4s": {"electrons_per_atom": 1.5, "centre_eV": -8.91, "lower_mark_eV": -11.8, "upper_mark_eV": -3.5}, "Ge 4p": {"electrons_per_atom": 2.7, "centre_eV": -4.05, "lower_mark_eV": -8.9, "upper_mark_eV": -0.9}}, "states_at_the_fermi_level_per_eV_per_atom": 0.42, "mean_states_per_eV_per_atom_in_ranges_from_the_fermi_level": {"−1.5 to 0 eV": 0.99, "−0.3 to 0 eV": 0.48, "0 to 0.3 eV": 0.38, "0 to 1.5 eV": 0.34}, "shares_at_the_fermi_level_percent": {"Co 3d": 46, "Ge 4p": 38, "Ge 4s": 7, "Au 5d": 3, "the rest": 6}, "states_at_the_fermi_level_per_eV_per_atom_of_its_element": {"Co 3d": 0.66, "Au 5d": 0.1, "Ge 4s": 0.05, "Ge 4p": 0.28}}, "structure": {"cell": {"a": 3.812, "c": 25.642}, "sites": [["Co", "6c", 0, 0, 0.1013], ["Au", "3a", 0, 0, 0], ["Ge", "6c", 0, 0, 0.1963], ["Ge", "6c", 0, 0, 0.3965]], "relaxed_in": "r²SCAN", "starting_structure": "a calculated one from the Alexandria database"}, "ground_state": {"method": "r²SCAN", "program": "our DFT code", "energy_above_hull_meV_per_atom": 47, "magnetic_order": "none"}, "notes_on_the_results": {"notes": ["Within 1.5 eV of the Fermi level the density of states, per eV and atom and averaged over about 0.1 eV, is highest (2.11) at −1.25 eV. It stays above half of that from −1.73 to −1.07 eV, which reaches beyond those 1.5 eV. Within 1.5 eV of the Fermi level it is lowest (0.27) at +0.90 eV."]}, "run_times": {"this_property": ["Our DFT code, r²SCAN single point with density of states (7 atoms, 11×11×11 k-mesh, 20×20×20 k-mesh for the density of states): 25 s on 16 vCPUs (AMD EPYC)."]}}